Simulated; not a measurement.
{"reaction": "[Co(H₂O)₆]²⁺ + C₃H₄N₂ ⇌ [Co(C₃H₄N₂)(H₂O)₅]²⁺ + H₂O", "what": "Binding of C₃H₄N₂, to give Co(II) with 1 × pyrazole, at a net charge of +2", "ligand": {"name": "pyrazole", "as_a_neutral_molecule": "C₃H₄N₂", "SMILES_without_its_movable_protons,_and_with_its_donors_numbered": "c1cc[n-:1][n:2]1"}, "about": "An equilibrium in water at 25 °C and infinite dilution, of the sort that decides what wet etches, cleans and polishes dissolve and keep in solution. A complex here has one central atom, and is given in its lowest form found, with whatever number of bound waters that has. Ions and ligands are crossed to fill series, so many of these species would really precipitate, polymerise or react further, or form too slowly to be seen, and none of that is considered.", "series": ["Binding of C₃H₄N₂, to give M(II) with 1 × pyrazole, at a net charge of +2", "Binding of L, with a charge of 0, to give Co(II) with 1 × L, at a net charge of +2", "Binding of C₃H₄N₂, to give Co(II) with n × pyrazole, at a net charge of +2"], "method": {"solvent": "There are two models of the water, both inside a continuum. The fuller one gives each solute 12 explicit outer waters, beyond any that are bound to its centre. The other has no outer waters. The continuum has no hydrogen bonds, and hydrates small or highly charged ions too weakly, so without outer waters a reaction that neutralises charge is often too favourable by many powers of ten.", "structures": "The learned potential OrbMol-v2, with a cheap continuum and corrections from DFT, searched the number of bound waters, the donors, the protons' places, the shape and the conformation. The lowest forms were then relaxed in B3LYP-D4 by PySCF, in C-PCM water with SMD's radii, with def2-SVP on H to F, def2-TZVP on heavier atoms (less the main groups' f functions), and diffuse functions on N, chalcogens and halogens. They were ranked by their free energy in ωB97M-V, the main method, less 8 kJ/mol for each bound water, which is our estimate of its gain from outer waters. The lowest was given outer waters, as were any close second and any likely form with one or two more bound waters, which may last only among outer ones. The lowest of those was then taken, by that method and the potential's vibrations, or by DFT's own where those were in doubt. It's used in every method. The model with no outer waters uses the form from which that cluster was begun, which needn't be its own lowest. Except under its clusters, a species is described below as it is with no outer waters.", "outer_waters": "The learned potential searched about 250 arrangements of the outer waters on that form, and B3LYP-D4 relaxed the whole of the likeliest cluster in which the solute keeps its protons and ligands. Its vibrations are from one-sided differences of DFT's forces, less the potential's estimate of their anharmonic error. A solute X has the chemical potential of X(H₂O)₁₂, less that of (H₂O)₁₂ at a twelfth of the liquid's concentration. One minimum so stands for the liquid's many arrangements. Bound waters may come off as it relaxes, which leaves more than 12 outer ones, and those further ones are subtracted at water's own chemical potential. The solute's conformation isn't searched again among the waters, so it may keep an inner hydrogen bond that they would really open. A free ligand, or an ion with only water's ligands, usually has the mean of two or three independent searches. Any CCSD(T) value with outer waters is ωB97M-V's, plus what CCSD(T) changes in the reaction without them, in which each proton is for this counted as H₃O⁺ less H₂O. There is none if a species has another form among the waters.", "free_energies": "All methods share the terms for nuclear motion: a rigid rotor with B3LYP-D4's unscaled harmonic vibrations, from differences of its forces, with Grimme's free-rotor entropy for modes under about 100 cm⁻¹. Small imaginary wavenumbers, which waters' nearly free turns often give, count as real. The terms include the spin's multiplicity and the symmetry number, which for a complex and its clusters is that of its donors on the nearest ideal polyhedron, halved if it's chiral and its ligand isn't. A linear complex has the whole molecule's, if that is larger. Other forms, conformers and orbital degeneracy aren't counted. Solutes are at 1 mol/L, and water is the pure liquid.", "energies": "Final energies are single points by PySCF, in the def2-TZVPD basis with density fitting, in SMD's continuum of water at 25 °C, with SMD18's radii for Br and I and at least 2 Å for each metal. Elements past Kr have def2's scalar-relativistic core potentials, and there is no other relativity, no spin–orbit coupling and no counterpoise correction. The second continuum is C-PCM, with 1.2 times the van der Waals radii (1.32 Å for H, and at least 2.4 Å for metals) and no surface tensions. The values in a vacuum are on the same structures. There most ions with two or more negative charges don't bind their last electrons, which only the basis holds in. Open shells are unrestricted. Several fillings of the centre's open shell were tried where its levels lie close.", "water": "With outer waters, a water molecule's chemical potential is the step from (H₂O)₁₂ to (H₂O)₁₃, by the means of about 16 searches of each. Without them, it's that of one molecule in the continuum, at 55.34 mol/L.", "properties": "Charges, spins and Wiberg's bond orders are of ωB97M-V's orbitals in SMD, in intrinsic atomic orbitals that are built on the free atoms' Hartree–Fock orbitals. The frontier levels are that calculation's too, where the lowest empty one is often a diffuse state, and the dipole is about the centre of mass.", "tests": "Of 464 species that were searched again with twice the starts, 13 came out over 14 kJ/mol lower with outer waters, which is 2.5 powers of ten in a constant, and 13 as much higher. The largest fall was 25 kJ/mol. Of 925 searches of outer waters on ions that had several, 1 ended over 25 kJ/mol above their middle one, or the lower of two. Such a stray is left out, but wouldn't be noticed in a complex with a ligand, which nearly always has only one. In 189 reactions with no outer waters, ωB97M-V/def2-QZVPPD was 2.9 kJ/mol from the main method on average (4.2% of their free energies' mean size). In 189 reactions with no outer waters, ωB97M-V by Psi4 was 0.9 kJ/mol from the main method on average (1.3% of their free energies' mean size).", "runs": "The runs below include those on rival forms, whose warnings needn't apply to the forms that are used."}, "results": [{"model": "with 12 outer waters", "equation": "[Co(H₂O)₆]²⁺ + C₃H₄N₂ ⇌ [Co(C₃H₄N₂)(H₂O)₅]²⁺ + H₂O", "known_error": "Against 553 binding constants that were measured, or follow from measured constants, ωB97M-V's values with 12 outer waters were 2.5 powers of ten off on average (50% of their mean size), with a mean error of +1.8. The other methods' average misses were: PBE0-D3(BJ) 3.3, r²SCAN-D4 2.9, CCSD(T) 2.5 (on 131). Between like-charged cases that differ only in the ion or the ligand, the 2741 changes were off by 67% of their measured mean size, and 92% of the 1754 of a power of ten or more had the right sign. Within one oxidation state, the 2708 changes were off by 67% of their measured mean size, and 92% of the 1736 of a power of ten or more had the right sign. The check of ωB97M-V, whose marks were 2 powers of ten, 50% and 85%, was missed. For the 270 with a ligand that we class, like this one, as binding by one donor, the mean error was +0.3, with a standard deviation of 1.9. For the 78 with this case's charges, the mean error was +2.4, with a standard deviation of 1.8. For the 52 with this ion, the mean error was +2.8, with a standard deviation of 2.4. Too few have this ligand to give an error for those.", "scatter": "Independent searches of one solute's outer waters scatter by about 6 kJ/mol, which here is a standard deviation of about 1.3 in the value.", "log₁₀ K of binding": {"ωB97M-V": 3.6, "PBE0-D3(BJ)": 3.8, "r²SCAN-D4": 3.2}, "agreement": "The 3 methods agree in sign, and span 0.6, or 17% of ωB97M-V's value. They share the structures and the model of the water, whose errors aren't in that spread."}, {"model": "with no outer waters", "equation": "[Co(H₂O)₆]²⁺ + C₃H₄N₂ ⇌ [Co(C₃H₄N₂)(H₂O)₅]²⁺ + H₂O", "known_error": "Against 553 binding constants that were measured, or follow from measured constants, ωB97M-V's values with no outer waters were 9.3 powers of ten off on average (185% of their mean size), with a mean error of +9.3. The other methods' average misses were: PBE0-D3(BJ) 10.0, r²SCAN-D4 10.1, LC-ωPBE-D3(BJ) 10.4, CCSD(T) 9.1 (on 188). Between like-charged cases that differ only in the ion or the ligand, the 2741 changes were off by 121% of their measured mean size, and 93% of the 1754 of a power of ten or more had the right sign. Within one oxidation state, the 2708 changes were off by 120% of their measured mean size, and 93% of the 1736 of a power of ten or more had the right sign. The check of ωB97M-V, whose marks were 2 powers of ten, 50% and 85%, was missed. For the 270 with a ligand that we class, like this one, as binding by one donor, the mean error was +6.9, with a standard deviation of 5.1. For the 78 with this case's charges, the mean error was +4.3, with a standard deviation of 3.5. For the 52 with this ion, the mean error was +7.8, with a standard deviation of 5.1. Too few have this ligand to give an error for those.", "log₁₀ K of binding": {"ωB97M-V": 2.5, "PBE0-D3(BJ)": 3.1, "r²SCAN-D4": 2.8, "LC-ωPBE-D3(BJ)": 3.6}, "agreement": "The 4 methods agree in sign, and span 1.1, or 44% of ωB97M-V's value. They share the structures and the model of the water, whose errors aren't in that spread.", "in_another_continuum": {"ωB97M-V in C-PCM": 3.1}}], "free_energy's_parts_kJ_per_mol": {"ωB97M-V energy in a vacuum": -94.2, "ωB97M-V SMD solvation": 64.1, "B3LYP-D4 nuclear motion, with spin and symmetry": 15.7, "total with no outer waters": -14.4, "ωB97M-V change to the model with outer waters": -6.4, "total with 12 outer waters": -20.8}, "species": [{"species": "[Co(H₂O)₆]²⁺", "spin": "quartet", "spins_tried": ["quartet"], "ωB97M-V_⟨S²⟩": 3.754, "coordination_number": 6, "shape": "octahedral", "bonds_to_the_centre": [{"donor": "H₂O", "B3LYP-D4_lengths_Å": [2.112, 2.113, 2.113, 2.126, 2.126, 2.126], "ωB97M-V_bond_orders": [0.16, 0.16, 0.16, 0.16, 0.16, 0.16]}], "ωB97M-V_charges_e": {"Co": 1.44, "H₂O, on average": 0.09}, "ωB97M-V_spin_on_the_centre": 2.8, "most_positive_proton": {"on": "O", "ωB97M-V_charge_e": 0.436, "B3LYP-D4_bond_length_Å": 0.971}, "ωB97M-V_levels_eV": {"highest filled": -10.672, "lowest empty": 0.311}, "ωB97M-V_dipole_D": 8.37, "ωB97M-V_SMD_solvation_energy_kJ_per_mol": -928.8, "B3LYP-D4_zero_point_energy_kJ_per_mol": 384.8, "B3LYP-D4_symmetric_stretch_of_the_bonds_to_the_centre_cm⁻¹": 346, "symmetry_number": 24, "searched": {"relaxations by the learned potential": 396, "constitutions ranked by DFT": 13, "forms that DFT began to relax": 12}, "other_forms": [{"form": "[Co(H₂O)₅]²⁺", "spin": "quartet", "shape": "trigonal bipyramidal", "donors": {"H₂O": 5}, "free_energy_above_it_with_no_outer_waters_kJ_per_mol": {"ωB97M-V": 27.5, "PBE0-D3(BJ)": 23.6, "r²SCAN-D4": 29.8, "LC-ωPBE-D3(BJ)": 21.7}}], "its_clusters_with_outer_waters": [{"hydrogen_bonds_given_to_the_outer_waters": 12, "hydrogen_bonds_taken_from_them": 6, "ωB97M-V_charge_on_them_e": 0.52, "B3LYP-D4_bonds_to_the_centre_Å": {"H₂O": [2.138, 2.142, 2.143, 2.153, 2.156, 2.156]}, "ωB97M-V_chemical_potential_less_that_with_no_outer_waters_kJ_per_mol": -12.3}, {"hydrogen_bonds_given_to_the_outer_waters": 12, "hydrogen_bonds_taken_from_them": 3, "ωB97M-V_charge_on_them_e": 0.63, "B3LYP-D4_bonds_to_the_centre_Å": {"H₂O": [2.072, 2.134, 2.137, 2.148, 2.15, 2.172]}, "ωB97M-V_chemical_potential_less_that_with_no_outer_waters_kJ_per_mol": -23.4}, {"hydrogen_bonds_given_to_the_outer_waters": 12, "hydrogen_bonds_taken_from_them": 4, "ωB97M-V_charge_on_them_e": 0.59, "B3LYP-D4_bonds_to_the_centre_Å": {"H₂O": [2.073, 2.13, 2.151, 2.156, 2.162, 2.167]}, "ωB97M-V_chemical_potential_less_that_with_no_outer_waters_kJ_per_mol": -14.9}]}, {"species": "C₃H₄N₂", "spin": "singlet", "the_ligands'_movable_protons_are_on": {"ring N": 1}, "most_positive_proton": {"on": "N", "ωB97M-V_charge_e": 0.366, "B3LYP-D4_bond_length_Å": 1.018}, "ωB97M-V_most_negative_donor's_charge_e": -0.34, "ωB97M-V_levels_eV": {"highest filled": -9.419, "lowest empty": 1.356}, "ωB97M-V_dipole_D": 3.29, "ωB97M-V_SMD_solvation_energy_kJ_per_mol": -28.4, "B3LYP-D4_zero_point_energy_kJ_per_mol": 186.8, "symmetry_number": 1, "searched": {"relaxations by the learned potential": 132, "constitutions ranked by DFT": 1, "forms that DFT began to relax": 1}, "its_clusters_with_outer_waters": [{"hydrogen_bonds_given_to_the_outer_waters": 1, "hydrogen_bonds_taken_from_them": 2, "ωB97M-V_charge_on_them_e": -0.06, "ωB97M-V_chemical_potential_less_that_with_no_outer_waters_kJ_per_mol": 16.0}, {"hydrogen_bonds_given_to_the_outer_waters": 1, "hydrogen_bonds_taken_from_them": 2, "ωB97M-V_charge_on_them_e": -0.07, "ωB97M-V_chemical_potential_less_that_with_no_outer_waters_kJ_per_mol": 16.1}, {"hydrogen_bonds_given_to_the_outer_waters": 1, "hydrogen_bonds_taken_from_them": 2, "ωB97M-V_charge_on_them_e": -0.06, "ωB97M-V_chemical_potential_less_that_with_no_outer_waters_kJ_per_mol": 13.5}]}, {"species": "[Co(C₃H₄N₂)(H₂O)₅]²⁺", "spin": "quartet", "spins_tried": ["quartet"], "ωB97M-V_⟨S²⟩": 3.755, "coordination_number": 6, "shape": "octahedral", "opposite_each_other": ["H₂O and H₂O", "H₂O and H₂O", "H₂O and ring N of C₃H₄N₂"], "bonds_to_the_centre": [{"donor": "ring N of C₃H₄N₂", "B3LYP-D4_lengths_Å": [2.073], "ωB97M-V_bond_orders": [0.23]}, {"donor": "H₂O", "B3LYP-D4_lengths_Å": [2.123, 2.124, 2.14, 2.143, 2.161], "ωB97M-V_bond_orders": [0.16, 0.16, 0.15, 0.15, 0.14]}], "ωB97M-V_charges_e": {"Co": 1.42, "C₃H₄N₂": 0.12, "H₂O, on average": 0.09}, "ωB97M-V_spin_on_the_centre": 2.79, "the_ligands'_movable_protons_are_on": {"ring N": 1}, "most_positive_proton": {"on": "O", "ωB97M-V_charge_e": 0.435, "B3LYP-D4_bond_length_Å": 0.971}, "ωB97M-V_levels_eV": {"highest filled": -9.788, "lowest empty": 0.371}, "ωB97M-V_dipole_D": 12.61, "ωB97M-V_SMD_solvation_energy_kJ_per_mol": -862.3, "B3LYP-D4_zero_point_energy_kJ_per_mol": 512.5, "symmetry_number": 4, "searched": {"relaxations by the learned potential": 704, "constitutions ranked by DFT": 29, "forms that DFT began to relax": 19}, "other_forms": [{"form": "[Co(C₃H₄N₂)(H₂O)₄]²⁺", "spin": "quartet", "shape": "trigonal bipyramidal", "donors": {"ring N of C₃H₄N₂": 1, "H₂O": 4}, "the_ligands'_movable_protons_are_on": {"ring N": 1}, "free_energy_above_it_with_no_outer_waters_kJ_per_mol": {"ωB97M-V": 26.8, "PBE0-D3(BJ)": 22.0, "r²SCAN-D4": 27.0, "LC-ωPBE-D3(BJ)": 20.5}}], "B3LYP-D4_harmonic_wavenumbers_cm⁻¹": "87i 28 50 69 84 96 103 114 123 132 136 143 148 152 158 171 205 214 242 285 308 320 334 366 381 388 399 409 525 553 559 564 583 601 640 691 780 892 922 934 958 1052 1067 1138 1201 1287 1397 1441 1515 1564 1579 1580 1581 1581 1586 3258 3268 3280 3578 3747 3750 3750 3751 3753 3823 3826 3827 3828 3830", "B3LYP-D4_atoms_Å": "Co 0.000 0.000 0.000; C -3.715 1.901 -0.584; C -2.942 3.047 -0.736; C -1.616 2.614 -0.550; N -1.587 1.298 -0.303; N -2.866 0.885 -0.330; H -4.789 1.736 -0.635; H -3.290 4.055 -0.951; H -0.690 3.183 -0.585; O 1.627 -1.347 0.347; O 1.434 1.314 -0.855; O -0.260 -0.989 -1.860; O 0.350 0.886 1.920; O -1.435 -1.394 0.817; H -3.080 -0.093 -0.140; H 2.301 -1.045 0.977; H 1.374 -2.236 0.646; H 2.327 0.946 -0.955; H 1.552 2.160 -0.392; H 0.438 -1.614 -2.113; H -1.097 -1.469 -1.974; H -0.424 0.949 2.503; H 1.049 0.479 2.457; H -1.259 -2.333 0.644; H -1.574 -1.327 1.775", "its_clusters_with_outer_waters": [{"hydrogen_bonds_given_to_the_outer_waters": 11, "hydrogen_bonds_taken_from_them": 3, "ωB97M-V_charge_on_them_e": 0.54, "B3LYP-D4_bonds_to_the_centre_Å": {"ring N of C₃H₄N₂": [2.097], "H₂O": [2.119, 2.145, 2.149, 2.167, 2.189]}, "ωB97M-V_chemical_potential_less_that_with_no_outer_waters_kJ_per_mol": -17.1}], "the_first_cluster's_B3LYP-D4_atoms_Å": "Co 0.000 0.000 0.000; C -3.629 2.214 -0.361; C -2.760 3.291 -0.211; C -1.484 2.707 -0.114; N -1.573 1.373 -0.194; N -2.880 1.094 -0.346; H -4.709 2.164 -0.479; H -3.014 4.348 -0.183; H -0.515 3.182 0.014; O 1.663 -1.369 0.390; O 1.358 1.265 -1.083; O -0.247 -0.950 -1.878; O 0.527 1.039 1.827; O -1.270 -1.428 0.974; H -3.206 0.119 -0.433; H 2.135 -1.107 1.217; H 1.290 -2.271 0.566; H 2.019 0.710 -1.546; H 1.850 1.905 -0.522; H 0.620 -1.188 -2.257; H -0.864 -1.707 -2.058; H -0.215 1.350 2.396; H 1.162 0.530 2.384; H -0.793 -2.294 1.059; H -1.596 -1.177 1.881; O -1.655 1.980 3.205; H -2.192 2.516 2.598; H -1.561 2.515 4.009; O 0.864 -5.287 3.020; H 0.381 -5.062 3.831; H 1.799 -5.246 3.276; O -1.989 -2.949 -2.344; H -2.353 -2.981 -3.261; H -2.710 -2.618 -1.761; O 2.359 2.857 0.922; H 1.620 2.384 1.376; H 2.159 3.803 0.988; O -2.310 -0.699 3.330; H -2.127 0.267 3.385; H -1.878 -1.083 4.108; O 2.601 -0.991 -2.142; H 3.440 -1.336 -2.483; H 2.526 -1.297 -1.210; O 2.665 -0.375 2.730; H 3.399 0.286 2.624; H 2.862 -0.890 3.526; O 4.439 1.618 2.245; H 5.131 1.381 1.609; H 3.791 2.158 1.732; O 0.278 -3.623 0.896; H 0.015 -4.194 0.130; H 0.482 -4.220 1.653; O -0.574 -5.020 -1.276; H 0.143 -5.231 -1.893; H -1.102 -4.313 -1.725; O -3.537 -1.712 -0.466; H -2.762 -1.752 0.151; H -4.291 -2.071 0.025; O -2.996 -3.038 -4.907; H -2.843 -3.890 -5.344; H -2.581 -2.386 -5.494"}], "run_times": ["a search by a learned potential (OrbMol-v2, with a cheap continuum), with single points by B3LYP-D4 in C-PCM water in PySCF, 6 runs (3 to 28 atoms): 18 to 1,100 s each on 8 vCPUs (AMD EPYC).", "relaxation of the likeliest forms by B3LYP-D4 in C-PCM water, in PySCF, 3 runs (22 atoms): 384 to 1,046 s each on 8 vCPUs (AMD EPYC, Intel Xeon).", "a search by a learned potential (OrbMol-v2, with a cheap continuum), with single points and forces by B3LYP-D4 in C-PCM water in PySCF, 3 runs (22 to 28 atoms): 264 to 868 s each on 8 vCPUs (AMD EPYC, Intel Xeon).", "relaxation of the likeliest forms by B3LYP-D4 in C-PCM water, in PySCF, 2 runs (3 to 9 atoms): 17 to 26 s each on 4 vCPUs (AMD EPYC).", "vibrations by B3LYP-D4 in C-PCM water, in PySCF, 2 runs (3 to 9 atoms): 5 to 80 s each on 4 vCPUs (AMD EPYC, Intel Xeon).", "def2-TZVPD single points in PySCF, in four functionals in SMD water, and in ωB97M-V also in C-PCM and a vacuum, 11 runs (3 to 25 atoms): 11 to 1,721 s each on 4 vCPUs (AMD EPYC, Intel Xeon).", "vibrations by B3LYP-D4 in C-PCM water, in PySCF, 4 runs (16 to 25 atoms): 251 to 878 s each on 16 vCPUs (AMD EPYC, Intel Xeon).", "a search of outer waters by a learned potential (OrbMol-v2, with a cheap continuum), 7 runs (45 to 61 atoms): 779 to 1,332 s each on 32 vCPUs (AMD EPYC).", "relaxation with outer waters by B3LYP-D4 in C-PCM water, in PySCF, 6 runs (45 to 55 atoms): 387 to 1,806 s each on 16 vCPUs (AMD EPYC, Intel Xeon).", "vibrations with outer waters by B3LYP-D4 in C-PCM water, in PySCF, 17 runs (45 to 61 atoms): 1,292 to 2,081 s each on 32 vCPUs (AMD EPYC, Intel Xeon).", "def2-TZVPD single points in PySCF, in three functionals in SMD water, 6 runs (45 to 55 atoms): 629 to 1,709 s each on 16 vCPUs (AMD EPYC).", "relaxation of the likeliest forms by B3LYP-D4 in C-PCM water, in PySCF, 3 runs (25 atoms): 310 to 2,070 s each on 16 vCPUs (AMD EPYC).", "relaxation with outer waters by B3LYP-D4 in C-PCM water, in PySCF (61 atoms): 1,368 s on 32 vCPUs (AMD EPYC).", "def2-TZVPD single points in PySCF, in three functionals in SMD water (61 atoms): 1,398 s on 32 vCPUs (AMD EPYC)."]}